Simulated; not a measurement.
{"formula": "Am5As2O10Cl", "space_group": "C2/m", "property": "altermagnetism and spin splitting", "method": {"name": "r²SCAN", "program": "dft", "known_error": "Its classing of a given order agreed with a second analysis for all 137 antiferromagnets in our tests, so it is as sure as the calculated order and structure."}, "notes": ["These values belong to the calculated collinear order, which may well not be the real one, and another order would have others.", "The values leave out spin–orbit coupling.", "The remaining notes are on the crystal's structure and ground state.", "Nearly all the compounds of Am from which the hull is built are copies of like elements' compounds, so a missing competing phase is likelier than usual.", "A partly filled 5f shell has several states in r²SCAN, and a calculation can end in one that is up to 0.1 eV per atom above the lowest, with another gap and another ranking of the magnetic orders. In our tests against measurement, r²SCAN bound trivalent americium too weakly, by about 0.8 eV for each Am atom, and tetravalent by 0.4. So it can make americium divalent where it really isn't.", "The moments on americium are the spins alone, without the orbital moment. In trivalent americium, the usual kind, the orbital moment cancels the spin, so americium may really have no moment.", "r²SCAN puts the filled 5f levels of americium too high and the empty ones too low, so the real gap may be much wider than r²SCAN's, as it was by 1.5 to 2 eV in our tests of three dioxides.", "The ground state's band edges weren't searched for again with spin–orbit coupling, so its gap with that may be too wide. The ground state's two gaps alone don't show whether spin–orbit coupling has inverted the bands.", "With spin–orbit coupling a gap in r²SCAN is usually too narrow, unless the bands are inverted, so it needn't be nearer the real one than the gap without.", "r²SCAN can choose the wrong magnetic order, or give one to a crystal that really has none."], "structure": {"cell": {"a": 12.445, "b": 5.609, "c": 9.016, "beta": 116.75}, "sites": [["Am", "2a", 0, 0, 0], ["Am", "4i", 0.2498, 0, 0.864], ["Am", "4i", 0.4985, 0, 0.2919], ["As", "4i", 0.2141, 0, 0.3909], ["O", "4i", 0.3565, 0, 0.3943], ["O", "8j", 0.1213, 0.252, 0.9165], ["O", "8j", 0.1403, 0.2362, 0.245], ["Cl", "2c", 0, 0, 0.5]], "relaxed_in": "r²SCAN", "starting_structure": "a guess, made by putting other elements into another crystal's structure, with its cell estimated from like compounds, by learned potentials and a fit to DFT's volumes"}, "values": {"is_altermagnet": false, "largest_spin_moment_within_a_sphere_μB": 5.49}, "ground_state": {"method": "r²SCAN", "program": "dft", "energy_above_hull_meV_per_atom": 1, "magnetic_order": "antiferromagnetic"}, "notes_on_the_results": {"notes": ["In the calculated order, spins are opposed in all of the Am2–Am3 pairs at 3.70 Å and in all of the Am2–Am2 pairs at 3.72 Å. An element's sites are numbered as they come in the structure. The real crystal's pattern can be another.", "It isn't an altermagnet, since a translation takes one spin's atoms to the other's, which makes the two spins' bands the same at every k-point. None of the orders that were searched is one."]}}